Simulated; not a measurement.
{"formula": "AcI2F", "space_group": "R3m", "property": "orbital make-up of the electronic states", "method": {"name": "r²SCAN+rVV10, with Löwdin's projections of the states", "program": "our DFT code", "known_error": "In our tests on 61 crystals, our DFT code and VASP agreed within 0.05 eV on a centre and 1 point on a share nine times in ten, but another choice of orbitals often changes a share by 10 to 60% of itself, and typically moves a centre by 0.1 eV, or by 0.3 for an early metal's d and 0.7 for a metal's p."}, "notes": ["Our DFT code projects the states on free atoms' orbitals, made orthogonal by Löwdin's method, and our own script averages over energy, so counts and shares are approximate.", "A shell's centre is the mean energy of the middle 80% of its filled states, over all its element's atoms, and its marks are the means around their 10% and 90% points. Its count includes its share of the bonds, so a formally empty shell has one too.", "What a shell has below the lowest energy that is counted, as in the 2s bands of N, O and F, is left out, so its count can be short.", "Energies are from the valence-band top, and states are counted down to −12 eV. A shell may have gaps between its marks, so its centre is a mean and needn't be a level. Weight in a distant band can pull a mark far out, and the centre too.", "The shares of the highest filled and the lowest empty state are means over any states that are degenerate with them. Those within 0.3 eV can differ, since a flatter band nearby can outweigh that state.", "The rest of the states lies in shells that aren't named, such as most elements' outer s, or in no orbital, as between the atoms. Most metals' empty p shells aren't projected on, so their neighbours' counts and shares take in part of that weight.", "The d shell of Ac is wide enough to take in part of the neighbours' states, so its weight in the filled states can be too high.", "The f shell of Ac is empty in the free atom, so its count is mixed in from other states, and its weight in the filled states depends much on the projection.", "r²SCAN puts the empty f levels of Ac too low, so their share of the lowest empty states can be too high.", "These states are calculated without spin–orbit coupling, which would split I 5p.", "The remaining notes are on the crystal's structure and ground state.", "The gap of a halide in r²SCAN+rVV10 is typically 25 to 35% too narrow, by our tests.", "With spin–orbit coupling a gap in r²SCAN+rVV10 is usually too narrow, so it needn't be nearer the real one than the gap without."], "values": {"filled_shells": {"Ac 6d": {"electrons_per_atom": 1.4, "centre_eV": -3.16, "lower_mark_eV": -10.3, "upper_mark_eV": -0.7}, "Ac 5f": {"electrons_per_atom": 0.5, "centre_eV": -2.83, "lower_mark_eV": -9.6, "upper_mark_eV": -0.5}, "I 5p": {"electrons_per_atom": 5.2, "centre_eV": -1.04, "lower_mark_eV": -1.9, "upper_mark_eV": -0.4}, "F 2p": {"electrons_per_atom": 5.4, "centre_eV": -4.72, "lower_mark_eV": -5.2, "upper_mark_eV": -3.8}}, "shares_within_0.3_eV_of_the_valence_band_top_percent": {"I 5p": 91, "F 2p": 3, "Ac 6d": 3, "Ac 5f": 2, "the rest": 2}, "shares_within_0.3_eV_of_the_conduction_band_bottom_percent": {"Ac 6d": 69, "Ac 5f": 10, "I 5p": 9, "the rest": 13}, "shares_of_the_highest_filled_state_percent": {"I 5p": 90, "F 2p": 4, "Ac 6d": 4, "Ac 5f": 1, "the rest": 1}, "shares_of_the_lowest_empty_state_percent": {"Ac 6d": 71, "Ac 5f": 8, "I 5p": 5, "the rest": 16}}, "structure": {"cell": {"a": 4.422, "c": 23.801}, "sites": [["Ac", "3a", 0, 0, 0], ["I", "3a", 0, 0, 0.238], ["I", "3a", 0, 0, 0.4287], ["F", "3a", 0, 0, 0.6667]], "relaxed_in": "r²SCAN+rVV10", "starting_structure": "a calculated one from the Alexandria database"}, "ground_state": {"method": "r²SCAN+rVV10", "program": "our DFT code", "energy_above_hull_meV_per_atom": 0, "magnetic_order": "none"}, "notes_on_the_results": {"notes": ["The remaining notes are on the crystal's structure and ground state.", "The crystal's relaxation began in space group Cm with 4 atoms in the primitive cell, and ended within 0.03 Å of the higher symmetry of space group R3m."]}, "run_times": {"this_property": ["Our DFT code, r²SCAN+rVV10 single point with density of states (4 atoms, 196 k-points, 1,575-point k-mesh for the density of states): 27 s on 16 vCPUs (AMD EPYC)."]}}